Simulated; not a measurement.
{"formula": "Y6CoBi2", "space_group": "P-62m", "property": "plasma frequency and Fermi velocity", "method": {"name": "r²SCAN+rVV10", "program": "The DFT code and BoltzTraP2 26.3.1", "known_error": "In our tests on 28 metals, its plasma frequencies missed the measured ones by 13% in the median and were mostly too high, most of all in the magnets Fe and FeSn, at 1.7 and 2.6 times the measured."}, "notes": ["BoltzTraP2 interpolated the bands from 90 irreducible k-points. The sums over the Fermi surface are at 300 K, without spin–orbit coupling. The plasma frequency is Drude's, unscreened. All electrons are taken to have one mean free path λ, which isn't calculated. Correlations that make electrons heavier are left out.", "These are the figures of the magnetic order that is given, and can change much with that order.", "The remaining notes are on the crystal's structure and ground state.", "r²SCAN puts the magnetic metals Cr, Fe and Co too low in energy beside many of their compounds, so one that has been made can seem unstable, most of all where that element is among its competing phases.", "r²SCAN+rVV10 can give a metal moments that are too large, or that the real one lacks, and can choose the wrong order."], "values": {"plasma_frequency_eV": 1.89, "rms_fermi_velocity_1e5_m_per_s": 2.64, "resistivity_times_mean_free_path_1e-16_ohm_m2": 40.4, "lowest_plasma_frequency_eV": 1.35, "highest_plasma_frequency_eV": 2.65, "resistivity_times_mean_free_path_along_best_axis_1e-16_ohm_m2": 21.9, "resistivity_times_mean_free_path_along_worst_axis_1e-16_ohm_m2": 70.2, "spin_polarisation_of_current_percent": 44}, "structure": {"cell": {"a": 8.334, "c": 4.149}, "sites": [["Y", "3f", 0.3979, 0, 0], ["Y", "3g", 0.7643, 0, 0.5], ["Co", "1a", 0, 0, 0], ["Bi", "2d", "1/3", "2/3", 0.5]], "relaxed_in": "r²SCAN+rVV10", "starting_structure": "a calculated one from the Materials Project"}, "ground_state": {"method": "r²SCAN+rVV10", "program": "dft", "energy_above_hull_meV_per_atom": 15, "magnetic_order": "ferromagnetic"}, "notes_on_the_results": {"notes": ["The plasma frequency is 1.35 eV in the ab plane and 2.65 along c, with a root mean square of 1.89.", "The resistivity times λ is 70.2 × 10⁻¹⁶ Ω m² in the ab plane and 21.9 along c, with a harmonic mean of 40.4.", "The mean plasma frequency is 1.60 eV for the majority spin and 1.00 eV for the minority spin, which add in squares. In these sums the two spins have 0.38 and 0.17 states per eV and atom, with root-mean-square velocities of 2.69 and 2.52 × 10⁵ m/s. With one relaxation time, the current's spin polarisation is 44%, in favour of the majority spin."]}, "run_times": {"this_property": ["r²SCAN+rVV10 single point with band energies, 3 runs (9 atoms, 432 k-points, spin-polarised): from 33 s (bands at 42 k-points) to 89 s (bands at 320 k-points) on 16 vCPUs (AMD EPYC), summing to 3.5 min.", "BoltzTraP2, band interpolation and Boltzmann transport, 2 runs (9 atoms, 13 bands): 3 s (42 irreducible k-points) and 3 s (90 irreducible k-points) on 4 vCPUs (AMD EPYC).", "Together these used 56 vCPU-minutes."]}}